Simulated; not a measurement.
{"formula": "Ba2ZnSn", "space_group": "P2_1/m", "property": "electric field gradients and quadrupole couplings", "method": {"name": "r²SCAN", "program": "dft", "known_error": "In our tests on 74 crystals, 83 quadrupole couplings of various elements lay typically 10% from the measured ones, and within 25% four times in five, though small ones can be far off."}, "notes": ["The gradients are for atoms at rest. Vzz is the tensor's principal value of largest size. A coupling is the size of eQVzz/h, for the isotope's tabulated quadrupole moment Q (Stone, IAEA, INDC(NDS)-0833, 2021). A site's number counts its element's sites in the structure's order.", "Spin–orbit coupling is left out, which can move the gradients at and beside Sn. In our tests it moved some heavy elements' by next to nothing, and Bi's in Bi₂Se₃ by over half."], "caution": "Some of these results are doubtful; see the notes after them.", "values": {"sites": {"Ba1": {"Vzz_1e21_V_per_m2": -2.61, "asymmetry": 0.6, "isotope": "137Ba", "quadrupole_coupling_size_MHz": 14.9, "highest_NQR_line_MHz": 7.87}, "Ba2": {"Vzz_1e21_V_per_m2": 2.26, "asymmetry": 0.44, "isotope": "137Ba", "quadrupole_coupling_size_MHz": 12.9, "highest_NQR_line_MHz": 6.66}, "Zn": {"Vzz_1e21_V_per_m2": 10.7, "asymmetry": 0.17, "Vzz_axis": "along c", "isotope": "67Zn", "quadrupole_coupling_size_MHz": 31.6, "highest_NQR_line_MHz": 9.42}, "Sn": {"Vzz_1e21_V_per_m2": -5.84, "asymmetry": 0.76}}}, "structure": {"cell": {"a": 7.096, "b": 4.823, "c": 9.502, "beta": 109.67}, "sites": [["Ba", "2e", 0.2117, 0.25, 0.4178], ["Ba", "2e", 0.2232, 0.25, 0.9397], ["Zn", "2e", 0.6145, 0.25, 0.778], ["Sn", "2e", 0.6388, 0.25, 0.2858]], "relaxed_in": "r²SCAN", "starting_structure": "a calculated one from the Alexandria database"}, "ground_state": {"method": "r²SCAN", "program": "dft", "energy_above_hull_meV_per_atom": 86, "magnetic_order": "none"}, "notes_on_the_results": {"notes": ["At Ba1, Ba2 and Sn, a coarser mesh of k-points may change the gradient by up to a quarter, or by 0.04 × 10²¹ V/m² where it is small.", "The remaining notes are on the crystal's structure and ground state.", "The ground state's bands, in r²SCAN, touch or overlap only slightly, and that functional can close a real gap."]}, "run_times": {"this_property": ["r²SCAN single point with electric field gradients, 2 runs (8 atoms): 10 s (630 k-points) and 22 s (1,296 k-points) on 16 vCPUs (AMD EPYC)."]}}